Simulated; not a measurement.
{"formula": "HgSb4S8", "space_group": "C2/c", "property": "relaxed structure and ground state", "method": {"name": "RPBE", "program": "dft", "in_general": "The crystal is relaxed with density functional theory in a plane-wave PAW code, using RPBE, a GGA functional, with spin. DFT starts from a learned potential's guess (PET-MAD or PET-OMat) where that lies near the starting structure, and from the starting structure too where the guess goes far. A few collinear magnetic orders are tried wherever a moment survives, and the relaxation keeps the starting symmetry unless such an order lowers it. All this is at 0 K, for perfectly ordered crystals, without zero-point energy, spin–orbit coupling, a Hubbard U or long-range dispersion forces."}, "caution": "Some of these results are doubtful; see the notes after them.", "values": {"volume_Å3_per_atom": 41.11, "density_g_per_cm3": 2.93, "formation_energy_eV_per_atom": -0.181, "band_gap_eV": 1.98, "least_direct_gap_eV": 2.16, "magnetic_order": "none"}, "structure": {"cell": {"a": 28.562, "b": 4.957, "c": 30.946, "beta": 102.64}, "sites": [["Hg", "4a", 0, 0, 0], ["Hg", "4e", 0, 0.5361, 0.25], ["Sb", "8f", 0.0514, 0.1954, 0.8691], ["Sb", "8f", 0.0527, 0.3057, 0.117], ["Sb", "8f", 0.2317, 0.3751, 0.047], ["Sb", "8f", 0.2269, 0.2183, 0.7901], ["S", "8f", 0.0306, 0.0597, 0.6673], ["S", "8f", 0.0293, 0.4417, 0.4198], ["S", "8f", 0.0717, -0.0416, 0.5553], ["S", "8f", 0.0697, 0.5309, 0.3079], ["S", "8f", 0.1991, 0.419, 0.2332], ["S", "8f", 0.1964, 0.0644, 0.9841], ["S", "8f", 0.2271, -0.0025, 0.6463], ["S", "8f", 0.2257, 0.4637, 0.8963]], "relaxed_in": "RPBE", "starting_structure": "a measured one from the Crystallography Open Database", "before_relaxation": {"space_group": "C2/c", "cell": {"a": 21.426, "b": 3.995, "c": 30.154, "beta": 104.26}, "sites": [["Hg", "4a", 0, 0, 0], ["Hg", "4e", 0, 0.4966, 0.25], ["Sb", "8f", 0.0747, 0.062, 0.8695], ["Sb", "8f", 0.0751, 0.4411, 0.1194], ["Sb", "8f", 0.2133, 0.435, 0.0423], ["Sb", "8f", 0.2137, 0.1015, 0.7917], ["S", "8f", 0.0394, 0.0128, 0.6727], ["S", "8f", 0.0387, 0.4879, 0.4226], ["S", "8f", 0.0936, 0.0013, 0.5595], ["S", "8f", 0.0937, 0.4915, 0.3101], ["S", "8f", 0.1814, 0.4673, 0.2278], ["S", "8f", 0.1817, 0.0138, 0.978], ["S", "8f", 0.2224, 0.0226, 0.6487], ["S", "8f", 0.2219, 0.4866, 0.8986]]}}, "measured": ["Measured at an unlisted temperature: a = 21.426 Å, b = 3.995 Å, c = 30.154 Å and β = 104.26° (Borisov et al., Crystallography Reports 55, 224, 2010; COD 9017849). The relaxed volume is 70.9% larger. In the measured cell, the relaxed fractional coordinates put every atom within 0.73 Å of its measured place."], "notes_on_the_results": {"notes": ["Relaxed HgSb₄S₈: space group C2/c, 52 atoms in the primitive cell, 41.11 Å³ per atom, 2.93 g/cm³", "Neighbours: Hg1 and Hg2 have 2 S at 2.37 Å (179 to 180° apart) [2 more S at 3.51 to 3.55 Å]. Sb1, Sb2, Sb3 and Sb4 have 3 S at 2.46 to 2.56 Å [SbS₃ trigonal pyramid]. S1, S2, S5 and S6 have 2 Sb at 2.46 to 2.56 Å (90 to 105° apart). S3 and S4 have 1 Hg at 2.37 Å and 1 Sb at 2.47 to 2.48 Å (Hg–S–Sb 107 to 108°). S7 and S8 have 1 S at 2.09 Å and 1 Sb at 2.53 to 2.54 Å (S–S–Sb 99 to 102°). The shortest Sb–Sb distance is 3.53 Å and Hg–Sb 3.89 Å.", "The strongest bonds, judged by their lengths, form layers, and the shortest contact between those is S–S at 4.58 Å.", "DFT ends in this structure both from the starting structure and from a learned potential's guess.", "Formation energy: −0.181 eV per atom, from fcc Hg (space group Fm-3m, not its usual form), rhombohedral Sb (space group R-3m) and orthorhombic S₈ (space group Fddd).", "Magnetism: no moments survive from a start with parallel spins.", "Band gap (RPBE): 1.98 eV, indirect, from a point near k = (0.33, 0.27, 0) to Γ. The least direct gap is 2.16 eV, at Γ. Here k is in the reciprocal axes of the conventional cell."], "on_the_method": {"caveats": ["Its layers, chains or molecules are all but unbound in this functional, so its volume probably depends on where the relaxation stopped."]}}, "run_times": {"this_calculation": ["The learned potential PET-MAD, first guess at the structure, which DFT may not use (52 atoms): 16 s on 4 vCPUs (Intel Xeon).", "RPBE single point, 2 runs (52 atoms, 12 k-points, spin-polarised): 19 to 23 s each on 16 vCPUs.", "RPBE relaxation, 5 runs (52 atoms): from 13 s (12 k-points, 2 steps) to 81 s (12 k-points, 19 steps) on 16 vCPUs (AMD EPYC), summing to 3.1 min.", "RPBE single point with band energies, 3 runs (52 atoms, 12 k-points): from 24 s (bands at 15 k-points) to 78 s (bands at 28 k-points) on 16 vCPUs, summing to 2.5 min.", "Together these used 1.7 vCPU-hours."]}}